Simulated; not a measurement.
{"formula": "V6AlAs", "space_group": "Pm-3", "property": "magnetic ground state among collinear orders", "method": {"name": "r²SCAN", "program": "dft", "known_error": "On metals of V to Ni other than oxides and halides in our tests, it told rightly whether a magnet has a net moment or is an antiferromagnet in 82 of 96, made strong magnets' net moments 14% too large on average, and gave moments to 13 of 22 that have no magnetic order. Its competing phases and elements may have used any of our builds. Put on one zero, their energies agreed within 0.13 meV per atom in nine of ten, but about one magnetic run in fifty ended in another state."}, "notes": ["The moments are spins alone, and a site's is that within a sphere whose radius is about 0.4 of its atom's shortest bond.", "Moments that are too large can reverse the polarisation's sign, as they do in iron.", "In our tests r²SCAN made most magnetic metals' net moments too large, a few by over half. A weak moment can be several times too large, and even a large one may not be real."], "caution": "Some of these results are doubtful; see the notes after them.", "values": {"magnetic_order": "ferromagnetic", "kind_of_order_is_decided_in_this_method": false, "net_moment_μB_per_formula_unit": 1.36, "magnetisation_T": 0.15, "site_moments_μB": {"V": 0.16}, "spin_polarisation_at_fermi_level_percent": -38, "list_of_orders": [{"order": "parallel spins", "energy_meV_per_magnetic_atom": 0}, {"order": "spins opposed in all of the V–V pairs at 2.35 Å (0.4 μB on only 1/3 of the V)", "energy_meV_per_magnetic_atom": 2.5}, {"order": "no moments", "energy_meV_per_magnetic_atom": 3.2}]}, "structure": {"cell": {"a": 4.746}, "sites": [["V", "6f", 0.2524, 0, 0.5], ["Al", "1a", 0, 0, 0], ["As", "1b", 0.5, 0.5, 0.5]], "relaxed_in": "r²SCAN", "starting_structure": "a calculated one, made by putting other elements into a structure from the Materials Project or the Crystallography Open Database and relaxing it with the learned potential PET-OMat"}, "ground_state": {"method": "r²SCAN", "program": "dft", "energy_above_hull_meV_per_atom": 50}, "notes_on_the_results": {"notes": ["By their coarse meshes of k-points, the list's energies can be several meV off.", "The polarisation is averaged over about 0.1 eV, and is negative since it favours the minority spin.", "The magnetic order is undecided, since the lowest states are too close to rank with confidence. One of them has opposed spins and no net moment, and the values are for another. DFT often gives a metal weak moments that the real one lacks, so this one's may not be real.", "This is the lowest state found from ten collinear starts. The list's distances and energies, per V, are from rougher runs with fewer k-points, on the structure relaxed from parallel spins. With the full k-points, and relaxed only where that promised a gain, the best other state lies 2.7 meV per V higher."]}}